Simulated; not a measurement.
{"subject": "Diffusion of one Bi adatom at an A step (with a square microfacet) of Hf(0001)", "series": ["Adatoms at an A step (with a square microfacet) of Hf(0001), in which the adatom changes", "Bi adatoms at an A step (with a square microfacet) of metals' close-packed faces, in which the substrate's metal changes"], "substrate": "The cell has Hf₁₀₈ and one adatom, in 9.48 × 22.45 Å at 90°, and is 25.9 Å high. It was cut from the hcp crystal (a = 3.160 Å in PBEsol, and r²SCAN+rVV10's c/a of 1.577), with close-packed rows along x, and its lowest 54 atoms are held. The slab is the vicinal (1 0 -1 8) face, whose straight steps have no kinks and lie only four or five rows apart. The clean slab was relaxed in each semilocal method, also from one random shake, which found nothing lower by over 0.02 eV. No other reconstruction was tried, whatever the real face does.", "method": {"PBEsol": "Plane-wave PAW in the DFT code, with a cutoff of 420 eV (the middle of a smooth one), 4 × 2 k-points shifted off Γ, Gaussian smearing of 0.15 eV extrapolated to zero, and a dipole correction. Sites and saddles were run without spin, unless a test of each found a lower magnetic state. Each site and saddle is converged to 0.03 eV/Å on DFT's own forces, and each saddle's DFT curvature along its path is negative or nearly zero, unless a doubt says otherwise. Forces had an SCF tolerance of 1e-6 eV an atom, which is looser than the default. Each energy had the default, and the program's search for lower electronic states. In a magnetic slab that search keeps the order of the slab's moments.", "r²SCAN+rVV10": "Converged in the same way at its own lattice constant (+0.8%), with a cutoff of 450 eV. Its points began at PBEsol's, and it had no search of its own for other sites or paths.", "RPBE": "Converged in the same way at its own lattice constant (+2.3%), with a cutoff of 420 eV. Its points began at PBEsol's, and it had no search of its own for other sites or paths.", "search": "The learned potential PET-MAD-S v1.6.0, corrected to this case's 39 PBEsol points, proposed the structures. From 21 unlike places it found 6 sites and traced 4 paths between sites, and 3 exchanges with one surface atom, of which DFT followed the lowest if it came within about 0.6 eV of the hops. Every energy here is DFT's, but which sites a saddle joins, and the stability of each point in other directions, rest on that corrected potential.", "left_out": "The energies have no zero-point or thermal part, and no spin–orbit coupling. The cell is neutral, and the surface has no defects but those named."}, "known_errors": ["Against 5 measured barriers along steps, r²SCAN+rVV10's median error is 35% (0.27 eV), and against 10 measured Ehrlich–Schwoebel barriers it is 0.15 eV (120% of their mean size), with 0.68 eV the worst. PBEsol's are 39% and 136%, and RPBE's 30% and 98%. Always guessing the median measured value would err by 18% and 0.05 eV (44%), so both miss our marks. It was noticed afterwards that one measured descent probably counts from a trap at the step's brink. Counted so, r²SCAN+rVV10's median error falls to 0.10 eV (85%), which still misses. Real steps have kinks, at which descent can be easier. On flat faces, mostly of metals, r²SCAN+rVV10's barriers have a median error of 26% against 87 measurements, which misses our mark of 20%.", "Against 26 measured adsorption energies of metal atoms, nearly all on metals, r²SCAN+rVV10's median error is 26% (0.53 eV; always guessing the measured median gives 15%), and it binds too strongly in 21. That misses our mark of 10%.", "A harder search from other starts, begun on another potential, was made for 7 random cases of this sort (1 slower one had not ended, and may do worse). It changed none of 27 barriers by over 0.03 eV, and 1 more had a value in only one of the searches. Rearranged structures are only met by chance, and it met one over 0.1 eV below the usual search's lowest in none of those cases.", "In 4 random cases at steps, one more layer with a finer k-mesh and more vacuum changed barriers by a mean of 0.02 eV (4% of their mean size) and at most 0.05 eV, and adsorption energies by a mean of 0.01 eV (1% or less of their mean size) and at most 0.01 eV. It changed one case's Ehrlich–Schwoebel barriers by more, from +0.09 to -0.06 eV by a hop, and from -0.07 to -0.16 by exchange. Wider terraces weren't tried. "], "meanings": "An adsorption energy is from the clean slab and the free atom, and is negative where the atom binds. The terrace's hop runs along the step, between the first and second rows behind the edge's own. A barrier for descending counts from the lowest site at the brink, or from the terrace's if the brink has none. An Ehrlich–Schwoebel barrier is the descent's saddle less that of the terrace's hop. In an exchange the adatom takes the place of an atom of the edge, and pushes it out to the step's foot. Exchange on the terrace and along the foot isn't covered, though on some (100) faces it is the terrace's easier move.", "doubts": ["Some of these results are doubtful; see the notes after them."], "energies_eV": {"barrier for hopping on the terrace": {"PBEsol": 0.086, "r²SCAN+rVV10": 0.088, "RPBE": 0.106}, "barrier for hopping along the step's foot": {"PBEsol": 0.247, "r²SCAN+rVV10": 0.226, "RPBE": 0.246}, "barrier for descending by a hop": {"PBEsol": 0.749, "r²SCAN+rVV10": 0.794, "RPBE": 0.672}, "Ehrlich–Schwoebel barrier, by a hop": {"PBEsol": 0.812, "r²SCAN+rVV10": 0.742, "RPBE": 0.655}, "barrier for descending by exchange": {"PBEsol": 0.373, "r²SCAN+rVV10": 0.552, "RPBE": 0.566}, "Ehrlich–Schwoebel barrier, by exchange": {"PBEsol": 0.436, "r²SCAN+rVV10": 0.5, "RPBE": 0.55}, "energy at the step's foot, from the terrace": {"PBEsol": -0.643, "r²SCAN+rVV10": -0.633, "RPBE": -0.495}, "adsorption energy at the step's foot": {"PBEsol": -4.884, "r²SCAN+rVV10": -4.737, "RPBE": -4.014}}, "agreement_between_methods": ["The barrier for hopping along the step's foot spans 0.021 eV among these 3 methods, or 9% of their mean size.", "The adsorption energy at the step's foot spans 0.870 eV among these 3 methods, or 19% of their mean size.", "Of descent by a hop and descent by exchange, descent by exchange is lower in PBEsol, r²SCAN+rVV10 and RPBE.", "They agree on the sign of each energy that more than one of them gives."], "rates_per_second": {"about": "At 25, 100, 250 and 400 °C, for crossing one copy of that saddle from the site that its barrier counts from, by transition-state theory with no tunnelling or recrossing. Every method takes PBEsol's prefactors, which treat the adatom alone, on a held slab, as a quantum harmonic oscillator. The prefactors haven't been checked against measurements, and an error of 0.1 eV in a barrier changes a rate 49-fold at 25 °C and 5.6-fold at 400 °C.", "hopping on the terrace": {"prefactor": "9.5e11, 9.5e11, 9.5e11, 9.5e11 (from vibrations of 1.1, 1.3 and 3.1 THz at the site, and 1.6 and 3.0 THz across the saddle)", "note": "The barrier is under 3 kT from 100 °C in PBEsol and r²SCAN+rVV10, and from 250 °C in RPBE. The motion is then no longer by separate hops, and the rate is only a scale.", "PBEsol": "3.3e10, 6.5e10, 1.4e11, 2.2e11", "r²SCAN+rVV10": "3.1e10, 6.2e10, 1.3e11, 2.1e11", "RPBE": "1.5e10, 3.5e10, 9.0e10, 1.5e11", "fastest_over_slowest": "2.2, 1.9, 1.6, 1.4"}, "hopping along the step's foot": {"prefactor": "1.1e12, 1.1e12, 1.1e12, 1.1e12 (from vibrations of 1.2, 1.9 and 2.6 THz at the site, and 1.9 and 2.8 THz across the saddle)", "PBEsol": "7.4e7, 5.1e8, 4.6e9, 1.6e10", "r²SCAN+rVV10": "1.7e8, 9.8e8, 7.3e9, 2.2e10", "RPBE": "7.7e7, 5.2e8, 4.7e9, 1.6e10", "fastest_over_slowest": "2.3, 1.9, 1.6, 1.4"}, "descending by a hop": {"prefactor": "9.3e11, 9.3e11, 9.3e11, 9.3e11 (from vibrations of 1.1, 1.4 and 3.2 THz at the site, and 1.8 and 3.1 THz across the saddle)", "PBEsol": "2.0e-1, 7.1e1, 5.7e4, 2.3e6", "r²SCAN+rVV10": "3.5e-2, 1.8e1, 2.1e4, 1.1e6", "RPBE": "4.1e0, 7.8e2, 3.1e5, 8.6e6", "fastest_over_slowest": "1.2e2, 44, 15, 8.2"}, "descending by exchange": {"prefactor": "9.5e11, 9.5e11, 9.5e11, 9.5e11 (assumed to be that for hopping on the terrace, so these rates may be tenfold off or more)", "PBEsol": "4.7e5, 8.7e6, 2.4e8, 1.5e9", "r²SCAN+rVV10": "4.4e2, 3.3e4, 4.6e6, 7.0e7", "RPBE": "2.6e2, 2.2e4, 3.3e6, 5.5e7", "fastest_over_slowest": "1.8e3, 4.0e2, 72, 28"}}, "sites_and_saddles_in_PBEsol": {"terrace site": {"nearest_neighbours_A": "1 Hf at 2.93, 2 Hf at 3.02", "distance_beyond_the_edge's_row_A": -3.66, "height_over_the_edge's_row_A": 2.42, "most_displaced_atom_of_the_slab": "Hf, by 0.06 Å", "adatom's_Hirshfeld_moment_muB": 0.0, "change_in_the_work_function_eV": 0.04, "atoms_around_the_adatom_A": "Bi 0.00 0.00 0.00; Hf 0.00 -1.15 -2.70; Hf -1.56 1.59 -2.04; Hf 1.56 1.59 -2.04; Hf -3.16 -1.17 -2.62; Hf 3.16 -1.17 -2.62"}, "saddle on the terrace": {"energy_over_the_terrace_site_eV": 0.086, "nearest_neighbours_A": "1 Hf at 2.90, 1 Hf at 2.95, 1 Hf at 3.23", "distance_beyond_the_edge's_row_A": -4.15, "height_over_the_edge's_row_A": 2.34, "most_displaced_atom_of_the_slab": "Hf, by 0.16 Å", "adatom's_Hirshfeld_moment_muB": 0.0, "change_in_the_work_function_eV": 0.04, "adatom's_rough_share_of_the_motion_along_the_path": 0.93, "atoms_around_the_adatom_A": "Bi 0.00 0.00 0.00; Hf 1.12 -0.72 -2.57; Hf -0.60 2.18 -1.90; Hf -2.07 -0.65 -2.40; Hf 2.50 2.00 -1.79; Hf -0.53 -3.35 -2.96"}, "site at the brink": {"energy_over_the_terrace_site_eV": 0.148, "nearest_neighbours_A": "1 Hf at 2.94, 2 Hf at 2.98", "distance_beyond_the_edge's_row_A": -0.9, "height_over_the_edge's_row_A": 2.41, "most_displaced_atom_of_the_slab": "Hf, by 0.06 Å", "adatom's_Hirshfeld_moment_muB": 0.0, "change_in_the_work_function_eV": 0.12, "atoms_around_the_adatom_A": "Bi 0.00 0.00 0.00; Hf 0.00 -1.12 -2.71; Hf -1.55 1.44 -2.10; Hf 1.56 1.43 -2.10; Hf -3.17 -1.11 -2.63; Hf 3.17 -1.11 -2.63"}, "saddle of the descent by a hop": {"energy_over_the_terrace_site_eV": 0.898, "nearest_neighbours_A": "2 Hf at 2.87", "distance_beyond_the_edge's_row_A": 1.35, "height_over_the_edge's_row_A": 1.95, "most_displaced_atom_of_the_slab": "Hf, by 0.08 Å", "adatom's_Hirshfeld_moment_muB": 0.0, "change_in_the_work_function_eV": 0.27, "adatom's_rough_share_of_the_motion_along_the_path": 0.94, "atoms_around_the_adatom_A": "Bi 0.00 0.00 0.00; Hf -1.58 -0.88 -2.22; Hf 1.59 -0.88 -2.22; Hf 0.00 -3.43 -2.65; Hf -1.57 1.57 -4.05; Hf 1.58 1.57 -4.05"}, "saddle of the descent by exchange": {"energy_over_the_terrace_site_eV": 0.522, "nearest_neighbours_A": "1 Hf at 2.90, 1 Hf at 2.96, 1 Hf at 3.07, 1 Hf at 3.12", "distance_beyond_the_edge's_row_A": -0.48, "height_over_the_edge's_row_A": 1.39, "most_displaced_atom_of_the_slab": "Hf, by 1.86 Å, with its neighbours 1 Hf at 2.68, 1 Bi at 2.90, 1 Hf at 2.92, 1 Hf at 3.02, 1 Hf at 3.13 Å", "adatom's_Hirshfeld_moment_muB": 0.0, "change_in_the_work_function_eV": 0.02, "adatom's_rough_share_of_the_motion_along_the_path": 0.36, "atoms_around_the_adatom_A": "Bi 0.00 0.00 0.00; Hf 1.17 2.40 -1.13; Hf -1.36 -1.90 -1.82; Hf 1.82 -1.71 -1.79; Hf -2.81 0.71 -1.14; Hf -1.16 0.55 -3.50; Hf 3.59 0.77 -1.14; Hf 1.89 0.63 -3.61"}, "site at the step's foot": {"energy_over_the_terrace_site_eV": -0.643, "nearest_neighbours_A": "1 Hf at 3.05, 2 Hf at 3.11, 2 Hf at 3.23", "distance_beyond_the_edge's_row_A": 2.93, "height_over_the_edge's_row_A": 0.15, "most_displaced_atom_of_the_slab": "Hf, by 0.11 Å", "adatom's_Hirshfeld_moment_muB": 0.0, "change_in_the_work_function_eV": 0.06, "atoms_around_the_adatom_A": "Bi 0.00 0.00 0.00; Hf 0.00 2.29 -2.01; Hf 1.56 -0.41 -2.66; Hf -1.57 -0.41 -2.66; Hf 1.56 -2.72 -0.79; Hf -1.56 -2.72 -0.79"}, "saddle along the step's foot": {"energy_over_the_terrace_site_eV": -0.395, "nearest_neighbours_A": "1 Hf at 2.94, 1 Hf at 3.10, 2 Hf at 3.21", "distance_beyond_the_edge's_row_A": 3.29, "height_over_the_edge's_row_A": 0.04, "most_displaced_atom_of_the_slab": "Hf, by 0.21 Å", "adatom's_Hirshfeld_moment_muB": 0.0, "change_in_the_work_function_eV": 0.06, "adatom's_rough_share_of_the_motion_along_the_path": 0.95, "atoms_around_the_adatom_A": "Bi 0.00 0.00 0.00; Hf 0.00 -0.87 -2.81; Hf 0.00 -3.00 -0.79; Hf -1.59 1.94 -2.00; Hf 1.59 1.94 -2.00; Hf 3.13 -0.75 -2.56; Hf -3.13 -0.75 -2.56"}}, "clean_surface": {"work_function_eV": {"PBEsol": 4.02, "r²SCAN+rVV10": 4.0, "RPBE": 3.8}, "largest_Hirshfeld_moment_of_an_atom_muB": {"PBEsol": 0.0, "r²SCAN+rVV10": 0.83, "RPBE": 0.3}}, "free_atom": {"moment_muB": {"PBEsol": 3.0, "r²SCAN+rVV10": 3.0, "RPBE": 3.0}}, "notes_on_the_results": {"doubts": ["For the site at the step's foot and clean slab, the program warned in r²SCAN+rVV10 that a lower magnetic order may exist.", "For the saddle of the descent by exchange, the program warned in r²SCAN+rVV10 that it couldn't confirm the electronic state as the lowest.", "The clean slab is magnetic in r²SCAN+rVV10 (up to 0.83 μB on an atom) and RPBE (up to 0.30 μB on an atom), but not in PBEsol. That magnetism may be an error of the functional, which its values then carry."]}, "run_times": ["r²SCAN+rVV10 relaxation of a bulk metal in the DFT code (2 atoms): 16 s on 8 vCPUs (AMD EPYC).", "r²SCAN+rVV10 relaxation of a clean slab (108 atoms): 585 s on one H100.", "PBEsol relaxation of a bulk metal in the DFT code (2 atoms): 10 s on 8 vCPUs (AMD EPYC).", "PBEsol relaxation of a clean slab, 2 runs (108 atoms): 28 to 57 s each on one H100.", "search for sites and paths on the learned potential PET-MAD-S v1.6.0 (109 atoms): 253 s on 8 vCPUs (Intel Xeon).", "PBEsol single points that steer the search in the DFT code, 4 runs (109 atoms): 20 to 40 s each on one H100.", "search for sites and paths on the learned potential PET-MAD-S v1.6.0, corrected to the DFT points so far, 3 runs (109 atoms): 200 to 325 s each on 8 vCPUs (AMD EPYC, Intel Xeon).", "PBEsol points that settle a minimum, and its search for lower states, in the DFT code, 5 runs (109 atoms): 76 to 104 s each on one H100.", "PBEsol points that settle a saddle, and its search for lower states, in the DFT code, 4 runs (109 atoms): 78 to 92 s each on one H100.", "PBEsol single point of a clean slab, with the search for lower states, in the DFT code (108 atoms): 55 s on one H100.", "PBEsol states of a free atom in the DFT code (1 atoms): 13 s on 8 vCPUs (AMD EPYC).", "PBEsol single points for the adatom's vibrations in the DFT code, 6 runs (109 atoms): 43 to 57 s each on one H100.", "r²SCAN+rVV10 single point of a clean slab, with the search for lower states, in the DFT code (108 atoms): 135 s on one H100.", "r²SCAN+rVV10 states of a free atom in the DFT code (1 atoms): 44 s on 8 vCPUs (AMD EPYC).", "r²SCAN+rVV10 points that settle a minimum, and its search for lower states, in the DFT code, 3 runs (109 atoms): 159 to 242 s each on one H100.", "r²SCAN+rVV10 points that settle a saddle, and its search for lower states, in the DFT code, 4 runs (109 atoms): 189 to 301 s each on one H100.", "RPBE relaxation of a bulk metal in the DFT code (2 atoms): 22 s on 8 vCPUs (AMD EPYC).", "RPBE relaxation of a clean slab, 2 runs (108 atoms): 113 to 248 s each on one H100.", "RPBE single point of a clean slab, with the search for lower states, in the DFT code (108 atoms): 318 s on one H100.", "RPBE states of a free atom in the DFT code (1 atoms): 14 s on 8 vCPUs (AMD EPYC).", "RPBE points that settle a minimum, and its search for lower states, in the DFT code, 3 runs (109 atoms): 188 to 200 s each on one H100.", "RPBE points that settle a saddle, and its search for lower states, in the DFT code, 4 runs (109 atoms): 172 to 320 s each on one H100."]}